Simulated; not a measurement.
{"formula": "HfTiN2", "space_group": "I4_1/amd", "property": "plasma frequency and Fermi velocity", "method": {"name": "r²SCAN", "program": "The DFT code and BoltzTraP2 26.3.1", "known_error": "In our tests on 28 metals, its plasma frequencies missed the measured ones by 13% in the median and were mostly too high, most of all in the magnets Fe and FeSn, at 1.7 and 2.6 times the measured."}, "notes": ["BoltzTraP2 interpolated the bands from 3848 irreducible k-points. The sums over the Fermi surface are at 300 K, without spin–orbit coupling. The plasma frequency is Drude's, unscreened. All electrons are taken to have one mean free path λ, which isn't calculated. Correlations that make electrons heavier are left out."], "structure": {"origin_choice": 2, "cell": {"a": 4.407, "c": 8.779}, "sites": [["Hf", "4a", 0, 0.75, 0.125], ["Ti", "4b", 0, 0.25, 0.375], ["N", "8e", 0, 0.25, 0.1267]], "relaxed_in": "r²SCAN", "starting_structure": "a calculated one from the Alexandria database"}, "values": {"plasma_frequency_eV": 7.18, "rms_fermi_velocity_1e5_m_per_s": 7.43, "resistivity_times_mean_free_path_1e-16_ohm_m2": 7.32, "lowest_plasma_frequency_eV": 5.88, "highest_plasma_frequency_eV": 7.75, "resistivity_times_mean_free_path_along_best_axis_1e-16_ohm_m2": 6.33, "resistivity_times_mean_free_path_along_worst_axis_1e-16_ohm_m2": 10.6}, "ground_state": {"method": "r²SCAN", "program": "dft", "energy_above_hull_meV_per_atom": 39, "magnetic_order": "none"}, "notes_on_the_results": {"notes": ["The plasma frequency is 7.75 eV in the ab plane and 5.88 along c, with a root mean square of 7.18.", "The resistivity times λ is 6.33 × 10⁻¹⁶ Ω m² in the ab plane and 10.6 along c, with a harmonic mean of 7.32."]}, "run_times": {"this_property": ["r²SCAN single point with band energies (8 atoms, 600 k-points, bands at 89 k-points): 10 s on 4 vCPUs (AMD EPYC).", "r²SCAN single point with band energies, 7 runs (8 atoms, 600 k-points): from 7 s (bands at 288 k-points) to 21 s (bands at 1,924 k-points) on 16 vCPUs (AMD EPYC), summing to 85 s.", "BoltzTraP2, band interpolation and Boltzmann transport, 3 runs (8 atoms, 6 bands): from 10 s (89 irreducible k-points) to 21 s (1,352 irreducible k-points) on 4 vCPUs (AMD EPYC), summing to 44 s.", "BoltzTraP2, band interpolation and Boltzmann transport (8 atoms, 6 bands, 3,848 irreducible k-points): 68 s on 32 vCPUs (Intel Xeon).", "Together these used 63 vCPU-minutes."]}}